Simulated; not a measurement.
{"material": "P-3m1 TiSe₂(0001) on Fm-3m Pd(111)", "family": "joints between two conductors", "design": {"substrate": "Pd", "film": "TiSe2", "fit": 1}, "method": "One abrupt interface between two stoichiometric slabs in vacuum, at 0 K, with the film strained to the substrate. Indices are on the axes of each space group's standard setting. Each crystal was relaxed beforehand in r²SCAN+rVV10 in VASP. The learned potential PET-MAD ranked its faces and endings, and with D3 chose the arrangement, and but for magnetic metals and some other magnets set the film's thinning and inner displacements and each slab's far face, which DFT holds as they are. r²SCAN+rVV10 in our DFT code (PAW, 480 eV, dipole correction) relaxed up to 6 Å on each side of the interface, and the same atoms of each slab alone, for up to three pairs of endings. The values are those of the pair with the highest work of separation less the cost of its two cuts, which is the potential's less what the bare slabs gain in DFT.", "check_against_measurements": {"summary": "The works were compared with published values for 30 pairs. The 6 pairs of solid elements, whose values rest on estimated surface energies, were 0.27 J/m² off (root mean square), but the 24 of a metal on a carbide, nitride or boride, mostly measured as liquid drops and then raised by 28% (the median by which the solid metals' calculated surface energies exceed their liquids' measured surface tensions), were 1.3 J/m² too high on average, and their differences hardly beat predicting none (1.15 against 1.26 J/m²). The work functions of 41 faces, nearly all of elements, were 0.31 eV off, and 0.11 eV too low on average. Works between other compounds, and the distance, are unchecked. About a fifth of the library was added after this comparison: most of its magnets, ordered alloys and semimetals, every crystal of over 24 atoms, and those with Pr, Nd or a noble gas.", "properties": {"work of separation": {"bar": "missed, with an error in a change of 1.18 J/m², against a bar of 0.45 and 1.44 for predicting no change", "least_change_taken_as_resolved": "1.45 J/m²"}, "contact potential": {"bar": "missed, with an error in a change of 0.41 eV, against a bar of 0.30 and 0.82 for predicting no change", "least_change_taken_as_resolved": "0.45 eV"}}}, "warnings": ["Nothing tests how far the two crystals would react in time, or whether this interface could be grown. Other faces, endings or oxygen contents can give very different values."], "caution": "Some of these results are doubtful; see the notes after them.", "substrate": {"formula": "Pd", "space_group": "Fm-3m", "lattice_lengths_A": [3.897, 3.897, 3.897], "face": "(111)", "cells_in_the_ending": 1, "outer_planes_before_relaxing": "Pd, Pd at 2.3 Å", "bare_work_function_eV": 5.32}, "film": {"formula": "TiSe2", "space_group": "P-3m1", "lattice_lengths_A": [3.546, 3.546, 6.074], "face": "(0001)", "cells_in_the_ending": 1, "outer_planes_before_relaxing": "Se, Ti at 1.5 Å", "on_the_relaxed_bare_face": "each element's outermost atom lies at a depth of 0.0 Å for Se and 1.5 Å for Ti", "note": "The lattice lengths are the unstrained crystal's, and the bare levels the strained film's.", "bare_work_function_eV": 5.62}, "fit": "4 cells of TiSe₂(0001) on 7 of Pd(111), with [1-210] along [2-31], in 46.0 Å² and 66 atoms; the film is strained by +2.8% and +2.8% in the plane and −1.4% along its normal", "values": {"work_of_separation_J_per_m2": 1.57, "shortest_distance_across_A": 2.38, "contact_potential_eV": 0.29}, "standard_errors": {"contact_potential_eV": 0.07}, "definitions": {"work_of_separation_J_per_m2": "The energy to part the interface into two relaxed slabs, with the film still strained.", "shortest_distance_across_A": "The shortest distance between an atom of the substrate and one of the film.", "contact_potential_eV": "The film's work function less the substrate's, on the bare faces that join.", "standard_errors": "Rough allowances for tied endings, a field in a slab, charge in r²SCAN's bands or a semimetal's gap on the k-mesh. They aren't statistical, and leave out the method's own error."}, "search": ["the learned potential PET-MAD, with D3's dispersion, relaxed 32 placings, and has a work of separation of 1.72 J/m² for this one", "TiSe₂ ends, before relaxing and in one cell of its face, in Se, Ti at 1.5 Å"], "other_endings": [], "bonding": "shortest distance across 2.38 Å (Se–Pd, the film's atom first); contacts within 1.17 times their covalent radii and 0.7 Å of both atoms' shortest: Se–Pd 15.2 per nm² at 2.38–2.65 Å", "structure": {"cell_A": [[-1.378, 7.16, 0.0], [-5.512, -4.773, 0.0], [0.0, 0.0, 35.84]], "symbols": "Pd Pd Pd Pd Pd Pd Pd Pd Pd Pd Pd Pd Pd Pd Pd Pd Pd Pd Pd Pd Pd Pd Pd Pd Pd Pd Pd Pd Pd Pd Pd Pd Pd Pd Pd Pd Pd Pd Pd Pd Pd Pd Se Ti Se Se Ti Se Se Ti Se Se Ti Se Se Ti Se Se Ti Se Se Ti Se Se Ti Se", "substrate_atoms": 42, "positions_from_the_learned_potential_A": [[-2.75, -1.59, 6.82], [-4.13, -0.8, 9.07], [-5.51, 0.0, 11.3], [-2.75, -1.6, 13.53], [-4.14, -0.82, 15.75], [-4.14, -2.39, 17.95], [-4.13, 0.8, 6.82], [-5.51, 1.59, 9.07], [0.0, 0.0, 11.3], [-4.14, 0.8, 13.53], [-5.49, 1.6, 15.8], [-5.54, -0.02, 18.05], [-1.38, 0.8, 6.82], [-2.75, 1.59, 9.07], [-4.13, 2.39, 11.3], [-1.38, 0.79, 13.52], [-2.78, 1.59, 15.79], [-2.77, -0.02, 18.01], [-2.75, 3.18, 6.82], [-4.13, 3.97, 9.07], [-4.13, -2.39, 11.3], [-2.75, 3.18, 13.54], [-4.1, 3.95, 15.79], [-4.11, 2.39, 18.27], [-5.51, 3.18, 6.82], [-5.51, -3.19, 9.07], [-1.38, 2.39, 11.3], [-5.5, 3.18, 13.54], [-5.52, -3.2, 15.73], [-5.51, -4.76, 18.0], [-5.51, -1.59, 6.82], [-1.38, 3.97, 9.07], [-2.76, 4.77, 11.3], [-5.51, -1.59, 13.52], [-1.36, 4.0, 15.76], [-1.39, 2.38, 17.95], [-1.38, 5.57, 6.82], [-1.38, -0.8, 9.07], [-2.76, 0.0, 11.3], [-1.37, 5.58, 13.53], [-1.39, -0.79, 15.76], [-2.75, 4.78, 18.02], [-5.56, 1.84, 29.02], [-6.24, -0.16, 27.54], [-2.12, 6.22, 26.06], [-5.53, 1.83, 23.15], [-6.26, -0.09, 21.65], [-2.13, 6.2, 20.15], [-2.12, 0.65, 29.02], [-2.8, -1.35, 27.54], [-4.19, 0.25, 26.06], [-2.18, 0.68, 23.12], [-2.77, -1.33, 21.72], [-4.16, 0.26, 20.12], [-4.87, -1.74, 29.02], [-5.56, -3.74, 27.54], [-1.43, 2.64, 26.06], [-4.87, -1.73, 23.13], [-5.56, -3.77, 21.79], [-1.4, 2.61, 20.3], [-2.81, 4.23, 29.02], [-3.49, 2.23, 27.54], [-4.87, 3.83, 26.06], [-2.81, 4.22, 23.09], [-3.59, 2.27, 21.52], [-4.98, 3.89, 20.17]], "relaxed_positions_A": [[-2.75, -1.59, 6.82], [-4.13, -0.8, 9.07], [-5.51, 0.0, 11.3], [-2.76, -1.58, 13.54], [-4.15, -0.79, 15.78], [-4.13, -2.36, 18.03], [-4.13, 0.8, 6.82], [-5.51, 1.59, 9.07], [0.0, 0.0, 11.3], [-4.14, 0.8, 13.54], [-5.51, 1.62, 15.8], [-5.52, 0.03, 18.06], [-1.38, 0.8, 6.82], [-2.75, 1.59, 9.07], [-4.13, 2.39, 11.3], [-1.39, 0.81, 13.54], [-2.77, 1.62, 15.78], [-2.78, 0.03, 18.05], [-2.75, 3.18, 6.82], [-4.13, 3.97, 9.07], [-4.13, -2.39, 11.3], [-2.75, 3.19, 13.54], [-4.11, 4.0, 15.78], [-4.12, 2.44, 18.1], [-5.51, 3.18, 6.82], [-5.51, -3.19, 9.07], [-1.38, 2.39, 11.3], [-5.51, 3.19, 13.54], [-5.52, -3.18, 15.77], [-5.53, -4.72, 18.06], [-5.51, -1.59, 6.82], [-1.38, 3.97, 9.07], [-2.76, 4.77, 11.3], [-5.51, -1.58, 13.53], [-1.36, 4.02, 15.78], [-1.38, 2.43, 17.99], [-1.38, 5.57, 6.82], [-1.38, -0.8, 9.07], [-2.76, 0.0, 11.3], [-1.38, 5.58, 13.54], [-1.4, -0.76, 15.78], [-2.75, 4.83, 18.05], [-5.56, 1.78, 29.22], [-6.24, -0.22, 27.74], [-2.12, 6.15, 26.25], [-5.55, 1.75, 23.27], [-6.25, -0.19, 21.79], [-2.11, 6.1, 20.25], [-2.11, 0.58, 29.22], [-2.8, -1.42, 27.74], [-4.18, 0.19, 26.25], [-2.13, 0.57, 23.23], [-2.8, -1.42, 21.8], [-4.15, 0.18, 20.24], [-4.87, -1.8, 29.22], [-5.55, -3.8, 27.74], [-1.43, 2.57, 26.25], [-4.86, -1.83, 23.24], [-5.52, -3.82, 21.82], [-1.41, 2.54, 20.37], [-2.8, 4.16, 29.22], [-3.49, 2.16, 27.74], [-4.87, 3.77, 26.25], [-2.79, 4.15, 23.23], [-3.52, 2.14, 21.78], [-4.91, 3.76, 20.25]], "largest_force_eV_per_A": 0.013}, "notes_on_the_results": {"warnings": ["TiSe₂ has few states at its Fermi level, which its faces, strain or doping can therefore move, and it's calculated without spin–orbit coupling. On this k-mesh its slab shows a gap of 0.14 eV, within which that level is unsure, and the standard errors allow half of it."]}, "run_times": ["structure search with the learned potential PET-MAD and D3 (66 atoms): 115 s on 16 vCPUs (Intel Xeon).", "r²SCAN+rVV10 relaxation of a slab in our DFT code, 3 runs (24 to 66 atoms): 45 to 818 s each on 16 vCPUs (AMD EPYC, Intel Xeon).", "r²SCAN+rVV10 single point of a slab in our DFT code (66 atoms): 479 s on 60 vCPUs (Intel Xeon).", "r²SCAN+rVV10 single point of a slab in our DFT code, 2 runs (24 to 42 atoms): 110 to 155 s each on 16 vCPUs (AMD EPYC, Intel Xeon)."]}